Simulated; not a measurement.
{"formula": "UO2F2", "space_group": "R-3m", "property": "Bader charges", "method": {"name": "r²SCAN+rVV10, with Bader's analysis of the density", "program": "our DFT code", "known_error": "In our tests on over 100 crystals, our DFT code's and VASP's mean charges of an element differed by 0.01 e in the median, and by about 0.3 e at most, in perchlorates, where our DFT code's match a calculation with all the electrons."}, "notes": ["A Bader charge is not an oxidation state: in a salt it's usually smaller, and in an alloy it also counts how the atoms share the space.", "Our own script averages the atoms' charges, and gives any maximum of the density on a bond between two like atoms of a non-metal or metalloid to those atoms.", "The values leave out spin–orbit coupling.", "The remaining notes are on the crystal's structure and ground state.", "Where empty 5f levels set the gap, that in r²SCAN+rVV10 can be far narrower than a hybrid functional's, and we haven't tested it against measurement.", "With spin–orbit coupling a gap in r²SCAN+rVV10 is usually too narrow, so it needn't be nearer the real one than the gap without."], "caution": "The crystal's structure or ground state is in some doubt; see the notes after the results.", "structure": {"cell": {"a": 4.208, "c": 14.994}, "sites": [["U", "3a", 0, 0, 0], ["O", "6c", 0, 0, 0.1166], ["F", "6c", 0, 0, 0.3361]], "relaxed_in": "r²SCAN+rVV10", "starting_structure": "a calculated one from the Materials Project"}, "values": {"mean_charges_e": {"U": 3.19, "O": -0.85, "F": -0.74}, "mean_basin_volumes_Å3": {"U": 14.4, "O": 17.2, "F": 12.9}}, "ground_state": {"method": "r²SCAN+rVV10", "program": "our DFT code", "energy_above_hull_meV_per_atom": 0, "magnetic_order": "none"}, "notes_on_the_results": {"notes": ["The basins leave out 2% of the cell, where the density is under 0.001 electrons per bohr³.", "The remaining notes are on the crystal's structure and ground state.", "Learned potentials relaxed some other structures of this formula and put them higher, and DFT didn't calculate them, so one may still be lower."]}, "run_times": {"this_property": ["Our DFT code, r²SCAN+rVV10 single point with Bader charges (5 atoms, 675 k-points): 14 s on 4 vCPUs (AMD EPYC)."]}}